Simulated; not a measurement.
{"formula": "ZrVF6", "space_group": "Fm-3m", "property": "electric field gradients and quadrupole couplings", "method": {"name": "r²SCAN+U (U = 1 eV on V)", "program": "dft", "known_error": "In our tests on 74 crystals, none a known magnet or with a U, 83 quadrupole couplings lay typically 10% from the measured ones, but small ones can be far off, and in four salts with nearly degenerate d orbitals Fe's Mössbauer splittings were mostly 1.6 to 3 times too large."}, "notes": ["The gradients are for atoms at rest. Vzz is the tensor's principal value of largest size. A coupling is the size of eQVzz/h, for the isotope's tabulated quadrupole moment Q (Stone, IAEA, INDC(NDS)-0833, 2021).", "The gradients are those of the magnetic state, whose order, uneven filling of the orbitals or slight distortion can give a site a gradient or an asymmetry that the structure's symmetry forbids. Where it makes a site's atoms differ, the largest is given. An NQR line leaves out the hyperfine field of that order, which would split it.", "The remaining notes are on the crystal's structure and ground state.", "In our tests on five chlorides and bromides, the gap in r²SCAN with a U was up to 1.5 eV too narrow. We have tested no fluoride, whose gap may be several eV too narrow.", "r²SCAN+U can choose the wrong magnetic order, or give one to a crystal that really has none."], "structure": {"cell": {"a": 8.162}, "sites": [["Zr", "4a", 0, 0, 0], ["V", "4b", 0.5, 0.5, 0.5], ["F", "24e", 0.2467, 0, 0]], "relaxed_in": "r²SCAN+U (U = 1 eV on V)", "starting_structure": "a measured one from the Crystallography Open Database"}, "values": {"sites": {"Zr": {"Vzz_1e21_V_per_m2": -0.018, "asymmetry": 0.0, "isotope": "91Zr", "quadrupole_coupling_size_MHz": 0.078, "highest_NQR_line_MHz": 0.024}, "V": {"Vzz_1e21_V_per_m2": 0.017, "asymmetry": 0.0, "isotope": "51V", "quadrupole_coupling_size_MHz": 0.021, "highest_NQR_line_MHz": 0.005}, "F": {"Vzz_1e21_V_per_m2": 6.55, "asymmetry": 0.0, "Vzz_axis": "along ⟨100⟩ (along its bonds to V and Zr)"}}}, "ground_state": {"method": "r²SCAN+U", "program": "dft", "energy_above_hull_meV_per_atom": 2, "magnetic_order": "antiferromagnetic"}, "notes_on_the_results": {"notes": ["Among the atoms of F, Vzz lies along 3 different directions.", "By Löwdin's projections, F's p orbital along the axis of Vzz holds 1.81 electrons, and the two across it 1.91 each on average. These counts move charge from anions to cations, so they compare only between sites with like neighbours, and to about 0.03 electron. In our tests an imbalance of under 0.2 electron followed the gradient poorly."]}, "run_times": {"this_property": ["r²SCAN+U single point with electric field gradients (16 atoms, 216 k-points, spin-polarised): 16 s on 16 vCPUs (AMD EPYC).", "r²SCAN+U single point (16 atoms, 216 k-points, spin-polarised): 18 s on 16 vCPUs (AMD EPYC).", "Together these used 9.1 vCPU-minutes."]}}